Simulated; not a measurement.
{"formula": "Cu2Au3Ge", "space_group": "P4/mmm", "property": "optical response and colour of a metal", "method": {"name": "r²SCAN", "program": "dft", "known_error": "In our tests on 21 metals, its reflectance near 633 nm missed the measured one by 4 percentage points in the median, but by 19 to 28 in copper, TiN and AuAl₂, and in an earlier test by 38 in VN."}, "notes": ["The spectrum is that of independent particles, without local fields or spin–orbit coupling. The free electrons' damping isn't calculated, but taken as 0.1 eV. The transitions between bands are smeared by 0.1 eV, and their lifetimes, which would smooth peaks and dips, are left out.", "A reflectance is a flat surface's at normal incidence, and the colour is that of its mirror reflection in daylight. They and ε are means over polarisations. The film is free-standing and has that mean ε, and the sunlight is AM1.5G. The sphere is far smaller than the wavelength, and a value for a range is a mean over photon energy.", "r²SCAN puts the filled d bands of Cu and Au too high, so any transitions from them begin too low, in a true metal by some tenths of an eV.", "The lowest plasmon is taken as the first energy at which ε₁ rises through zero with an ε₂ under 2, or under 5 if that zero is sharp."], "structure": {"cell": {"a": 2.899, "c": 11.257}, "sites": [["Cu", "2g", 0, 0, 0.1533], ["Au", "1c", 0.5, 0.5, 0], ["Au", "2h", 0.5, 0.5, 0.3074], ["Ge", "1b", 0, 0, 0.5]], "relaxed_in": "r²SCAN", "starting_structure": "a calculated one from the Alexandria database"}, "values": {"unscreened_plasma_energy_of_free_electrons_eV": 6.83, "polarisation_of_plasmon_and_onset": "none, as they are those of the mean ε", "lowest_plasmon_eV": null, "interband_onset_eV": null, "reflectance_percent": {"450 nm": 61, "550 nm": 69, "633 nm": 73, "650 nm": 75}, "permittivity_at_633_nm": {"ε1": -16, "ε2": 15}, "interband_ε2": {"0.5 eV": 82, "0.75 eV": 72, "1 eV": 50, "1.25 eV": 38, "1.5 eV": 22, "2 eV": 14, "3 eV": 9.4, "5 eV": 5.6}, "plasmonic_quality_−ε1/ε2_at_633_nm": 1.0, "colour_CIELAB": {"L*": 87, "a*": 0, "b*": 7, "C*": 7}, "sunlight_absorbed_by_an_opaque_piece_percent": 24, "daylight_through_a_10_nm_film_percent": 27, "width_of_hyperbolic_range_eV": 0.0, "absorption_of_a_small_sphere_in_water_um2_per_um3": {"400 to 700 nm": 18, "700 to 1350 nm": 2.4}, "mean_interband_ε2_from_800_to_2500_nm": 51}, "ground_state": {"method": "r²SCAN", "program": "dft", "energy_above_hull_meV_per_atom": 105, "magnetic_order": "none"}, "notes_on_the_results": {"notes": ["The free electrons' plasma energy is 6.83 eV (6.9 across c and 6.8 along c). The mean ε₁ first rises through zero at 10.73 eV, but with an ε₂ of 2.0 that is too damped to count as a plasmon. With such a loss a zero counts only if its width is under a fifth of its energy, and this one's width is more than that energy. The mean ε has no plasmon up to 22 eV.", "The mean ε₂ of the transitions between bands is already over 1 at 0.3 eV, the lowest energy that is looked at, so no onset is given.", "At 633 nm, depending on the polarisation, it reflects 75% across c and 71% along c, a contrast of 4 points.", "The absorption of a small sphere of it in water has no strong, clear peak between 0.5 and 5 eV, but rises to 91 μm² per μm³ by 5 eV. The sphere's plasmon needs ε₁ near −3.5 and a small ε₂."]}, "run_times": {"this_property": ["r²SCAN single point with independent-particle optics (6 atoms, 676 k-points, 338-point k-mesh for the optics, 86 bands, k·p interpolation between the k-points): 59 s on 4 vCPUs (AMD EPYC)."]}}